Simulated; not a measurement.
{"material": "amorphous Si₇₃Mg₁₅Y₁₂ oxide", "nominal_atomic_percent": {"Mg": 5.38, "O": 64.16, "Si": 26.16, "Y": 4.3}, "how_its_cells_were_made": "The learned potential PET-MAD-S 1.6 cooled 6 melts of about 100 atoms (starting temperature 3800 to 4300 K) at 83 to 95 K/ps, with its pressure corrected to DFT's, to 45% of their starting temperature, and then to 300 K in a few ps. VASP, in r²SCAN+rVV10 without spin, then relaxed each glass's atoms and volume at 0 K. Springs kept the hot anions from pairing. So fast a quench leaves more disorder than a real glass has, and the composition may really crystallise or unmix.", "cell": "Number 3 of 6. One cell's values scatter about the glass's.", "atoms_in_the_cell": {"Mg": 5, "O": 63, "Si": 26, "Y": 4}, "structure": {"method": "A learned potential's quench, last relaxed in r²SCAN+rVV10 by our DFT code.", "cubic_cell_side_angstrom": 11.003, "positions_angstrom": {"Mg": [[1.27, 6.41, 5.69], [0.36, 10.85, 3.95], [4.07, 0.15, 7.92], [1.94, 3.39, 7.47], [1.12, 2.75, 10.4]], "O": [[8.97, 3.06, 9.96], [10.82, 9.81, 10.02], [6.63, 10.14, 4.75], [9.3, 8.84, 2.44], [4.54, 6.5, 6.3], [1.04, 2.16, 1.41], [9.04, 9.13, 5.82], [10.96, 1.19, 10.4], [5.35, 2.73, 2.65], [4.46, 2.96, 0.26], [9.17, 2.64, 5.6], [2.5, 1.33, 7.4], [11.0, 4.57, 10.44], [4.8, 2.1, 8.77], [10.24, 0.25, 1.82], [6.33, 9.43, 10.81], [10.78, 7.19, 10.57], [5.16, 0.54, 1.11], [4.12, 7.39, 9.77], [9.42, 6.51, 3.7], [10.52, 6.01, 6.28], [1.52, 9.98, 2.71], [4.51, 9.09, 6.93], [8.17, 7.02, 7.15], [2.05, 5.95, 0.45], [7.24, 7.87, 3.91], [8.04, 4.85, 6.01], [5.35, 5.84, 1.14], [2.56, 8.88, 0.54], [7.76, 4.69, 0.58], [0.71, 2.4, 5.97], [5.56, 9.33, 2.36], [2.69, 1.25, 10.37], [7.75, 6.95, 1.6], [6.07, 10.96, 8.29], [1.15, 10.78, 5.6], [7.87, 9.29, 8.13], [2.46, 7.92, 5.41], [4.69, 3.84, 6.87], [10.82, 4.29, 4.12], [3.74, 9.86, 9.38], [2.46, 4.88, 6.19], [11.0, 0.38, 7.81], [7.05, 2.87, 7.45], [6.65, 2.96, 4.84], [0.23, 3.17, 8.46], [2.77, 3.66, 9.45], [10.72, 5.56, 1.71], [4.62, 8.32, 4.37], [9.26, 5.05, 8.37], [8.74, 0.44, 9.12], [6.86, 4.87, 3.04], [9.33, 2.78, 1.58], [6.99, 2.22, 0.53], [7.6, 10.79, 1.73], [8.04, 0.39, 6.54], [1.09, 6.59, 3.67], [10.76, 1.81, 3.65], [9.04, 10.88, 4.01], [10.32, 8.24, 8.06], [5.64, 4.57, 9.2], [1.7, 8.18, 9.1], [4.57, 4.6, 4.41]], "Si": [[5.52, 2.12, 1.18], [8.46, 7.51, 2.91], [7.72, 3.28, 6.0], [3.69, 2.39, 9.92], [8.93, 8.4, 7.27], [9.1, 5.7, 6.89], [10.08, 3.97, 9.19], [10.79, 5.72, 3.31], [1.11, 0.88, 6.71], [10.6, 1.91, 2.01], [8.27, 3.19, 0.39], [8.97, 10.42, 2.42], [7.62, 10.95, 8.06], [6.85, 5.59, 1.56], [5.84, 3.83, 3.75], [4.05, 4.99, 5.93], [8.15, 10.39, 5.29], [5.64, 3.42, 8.12], [6.02, 8.93, 3.84], [3.98, 8.0, 5.9], [0.14, 8.3, 9.45], [0.46, 5.88, 0.3], [3.02, 8.57, 10.01], [10.35, 0.27, 9.28], [10.6, 2.89, 4.89], [6.16, 10.24, 1.13]], "Y": [[2.5, 8.18, 2.95], [5.68, 8.76, 8.89], [4.04, 5.36, 10.56], [1.47, 10.89, 0.64]]}}, "density": {"method": "The volume that VASP's r²SCAN+rVV10 gave after the learned potential's quench.", "known_error": "It was 4% from the measured density (root mean square) in 45 oxide glasses and dense films.", "g_per_cm3": 2.76}, "thermal_conductivity": {"method": "Calculated by the harmonic theory of Allen and Feldman, in r²SCAN+rVV10 without spin, by our plane-wave PAW DFT code. That relaxed the cell's atoms again at its volume, to 0.003 eV/Å, and found its force constants by perturbation theory, at 500 eV and Γ. They were interpolated to 4×4×4 wavevectors, with the long-ranged forces of the Born charges. A mode's diffusivity sums its couplings to the others by the heat flux, and we gave that sum's delta function a Gaussian's standard deviation of 1.5 meV, which is four spacings of the lower half of the modes. The modes have Bose–Einstein statistics, and the structure is frozen at every temperature. Anharmonicity, the long free paths of sound waves, any electrons' heat and a film's interfaces are left out.", "known_error": "It usually reads low, and it failed its check on films. For about 55 bulk oxide glasses at room temperature, it gave a median 0.8 of the measured value, and 0.65 to 1.1 for eight in ten. About a quarter of those were measured as diffusivities, which we multiplied by our own heat capacities. For 19 oxide and nitride films the median was 0.8 too, but that range was 0.5 to 1.6, and it predicted the changes between one laboratory's films no better than assuming none. In–Zn and In–Ga–Zn oxides read 0.45 to 0.75, and no oxide of Hf or Zr could be checked. Other temperatures are nearly unchecked, and the cold values can be much lower still, as Si₃N₄'s was at 100 K.", "at_300_k_w_per_m_k": 0.862, "along_x_y_and_z_at_300_k_w_per_m_k": [0.797, 0.838, 0.95], "by_temperature_w_per_m_k": {"100 K": 0.427, "150 K": 0.596, "200 K": 0.714, "250 K": 0.798, "300 K": 0.862, "400 K": 0.948, "500 K": 1.0, "600 K": 1.04}}, "dielectric_response": {"method": "Perturbation theory in r²SCAN+rVV10 by our DFT code, on a shifted 2×2×2 mesh, with the ions' part from the harmonic modes at Γ. One soft mode can dominate that part in a cell.", "known_error": "These weren't themselves checked against measurements. In 356 oxide cells both constants were a median 2% above those of a method in VASP, whose static constant erred by about 25% against measured oxides. That one was 1.6 to 1.8 times too high for five of nine films with much La or Zr, and only 0.4 to 0.6 of the four highest measured constants, those of Nb₂O₅, SrTa₂O₆, LaLuO₃ and a bismuth borate.", "electronic_dielectric_constant": 2.47, "static_dielectric_constant": 6.17, "mean_born_charges_e": {"Mg": 2.03, "O": -1.71, "Si": 3.21, "Y": 3.54}}, "run_times": ["r²SCAN+rVV10 relaxation, perturbation theory with a field and Allen–Feldman sums in our DFT code (98 atoms): 442 s on 16 vCPUs (AMD EPYC)."]}